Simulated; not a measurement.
{"formula": "GaAs", "space_group": "F-43m", "property": "point defect", "of": {"defect": "Mn on Ga's site"}, "method": {"name": "HSE06 supercell at one k-point, with the atoms relaxed from where r²SCAN left them after a search in PBEsol, and corrected for its size, with r²SCAN's changes of energy in a larger supercell of 128 atoms", "program": "VASP 6.6.1, with our DFT code for the band gap and the permittivities, our DFT code for the step to the valence-band top, and pydefect 0.10.1 for the correction", "known_error": "Twelve levels of V to Ni in five semiconductors, none an oxide or halide, lay 0.2 eV too near the valence band on average and up to 0.75; those tests had no larger supercell and no relaxation in the hybrid. Any check of this hybrid's levels against measurement, here or in the notes, used r²SCAN's step from the supercell's highest filled level to the valence-band top. None was repeated with the hybrid's own step, which is used here. That step is calculated in our DFT code, and is taken to be the same in VASP."}, "notes": ["Where Mn has a partly filled d or f shell, its levels are less sure, since its starting structures and spins are r²SCAN's, and a hybrid too can misplace such a shell.", "Only the nearest neighbours are listed, so longer bonds may be left out."], "caution": "Some of these results are doubtful; see the notes after them.", "values": {"host_band_gap_eV": 1.35, "stable_charges": [0, -1], "transition_levels": [{"charges": "0/-1", "above_valence_band_eV": null, "below_conduction_band_eV": null}]}, "structure": {"cell": {"a": 5.666}, "sites": [["Ga", "4a", 0, 0, 0], ["As", "4c", 0.25, 0.25, 0.25]], "relaxed_in": "r²SCAN", "starting_structure": "a measured one from the Crystallography Open Database"}, "ground_state": {"method": "r²SCAN", "program": "our DFT code", "energy_above_hull_meV_per_atom": 0, "magnetic_order": "none"}, "notes_on_the_results": {"notes": ["Charges from +4 to −4 were calculated, in a supercell of 54 atoms whose images lie 12.0 Å apart. There, at one mean-value k-point, away from Γ, VASP relaxed 44 defect structures with PBEsol, and then, with r²SCAN, the best at each charge that the defect held. A relaxation stops, often at its first step in the second functional, once it is predicted to gain under 4 meV more in the first or 8 meV in the second, and that gain is counted. One that runs out of steps may have up to 50 meV left. The size correction (after Kumagai and Oba) uses a static permittivity of 13.6.", "VASP then relaxed the perfect cell and six of the defect's structures in HSE06, on the same lattice. The perfect cell's atoms hardly moved. The valence-band top is the perfect cell's highest level, moved by HSE06's own step from its k-point to the true top, and the gap of 1.4 eV is HSE06's by our DFT code. The step from the perfect cell's highest filled level to the valence-band top is 0.21 eV, by two HSE06 runs in our DFT code on r²SCAN's structures: the perfect supercell at its one k-point, and the crystal's own cell on a k-mesh. Having only one k-point shifts that level, usually downwards through the exact exchange, and counting the step from it cancels that error.", "A carrier is widely spread in the hybrid. In so small a cell its exchange with itself and the size correction then make its level too deep, so that isn't settled. In our tests such acceptors came out 0.15 to 0.35 eV deeper than measured.", "With r²SCAN, VASP also relaxed the states that are stable or nearly so in a larger supercell, of 128 atoms whose images lie 16.0 Å apart, and corrected them likewise. That changed their energies by −0.08 eV at +1, +0.04 eV at 0 and −0.05 eV at −1. HSE06 wasn't run in that cell, and its energies at those charges are given the same changes.", "As the Fermi level rises through the gap, the defect's charge goes from 0 to −1. (0/−1) isn't settled, and came out 0.23 eV above the valence-band top and 1.12 eV below the conduction-band bottom. No positive state was found to be stable in the gap (though the crossing (+1/0) lies only 0.15 eV inside the valence band).", "Counting from the valence-band top, the study from r²SCAN's energies, in the same gap, has (0/−1) at 0.24 eV.", "At a charge of 0, with four unpaired electrons and 88% of the atoms' spin on one Mn, it has 4 As at 2.49 Å, where Ga had 4 As at 2.45 Å. At a charge of −1, with five unpaired electrons and 95% of the atoms' spin on one Mn, it has 4 As at 2.49 Å, where Ga had 4 As at 2.45 Å.", "In HSE06 some of the charge is in a band at a charge of +2 and −3, so those are left out.", "The defect's own relaxation in HSE06 gained 0.05 eV at +1, 0.02 eV at 0, 0.01 eV at −1 and 0.04 eV at −2. At a charge of 0 a carrier has a wide orbital, which in so small a cell gains up to 0.11 eV too much by exchange with itself, so it may be bound that much less.", "The following capture's numbers are only for information, and aren't settled, since its level isn't. At a charge of 0 the defect can capture an electron from the conduction-band bottom, which frees 1.12 eV. The atoms then move, by 1.2 amu^½ Å in mass-weighted distance, and give 0.10 eV to phonons, so the emission peaks at 1.03 eV. Of that relaxation, 0.02 eV is the correction for the cell's size, mostly for the ions' polarisation beyond it. The motion and its forces are only those within the cell. They relax too little within the cell for the phonons' energy to be told from noise, but by a classical estimate the band is 0.17 eV wide at half its height at 300 K. As it came, that energy is 27 meV, for a Huang–Rhys factor of 3.5, which is only for information. The two states' parabolas cross 2.7 eV up, which is the classical barrier to capture without light. Any error in HSE06's gap passes into these energies.", "The remaining notes are on the crystal's structure and ground state.", "At its size, the gap in r²SCAN is typically 20 to 40% too narrow, by our tests, and can be under half the real one."]}, "run_times": {"this_property": ["Our DFT code, r²SCAN single point (2 atoms, 6×6×6 k-mesh): 3 s on 4 vCPUs (AMD EPYC).", "Our DFT code, HSE06 single point with band energies (2 atoms, 7×7×7 k-mesh, bands at 1 k-point): 8 s on 16 vCPUs (AMD EPYC).", "Our DFT code, r²SCAN single point with band energies (2 atoms, 7×7×7 k-mesh, bands at 4 k-points): 4 s on 4 vCPUs (AMD EPYC).", "Our DFT code, r²SCAN DFPT Γ-point phonons, permittivity and Born charges with their ground state (2 atoms, 8×8×8 k-mesh, 8×8×8 k-mesh for the density and further k-points of its own for the field's response): 16 s on 4 vCPUs (Intel Xeon).", "pydefect, finite-size charge corrections, 53 runs: 2 to 3 s each on 4 vCPUs, summing to 1.9 min.", "Our DFT code, HSE06 single point of the perfect supercell for the step to the valence-band top (54 atoms, 1 k-point): 38 s on 16 vCPUs (Intel Xeon).", "Our DFT code, HSE06 single point with band edges for the step to the valence-band top (2 atoms, 576 k-points): 17 s on 16 vCPUs (Intel Xeon).", "Its runs, timed or not, include those on the perfect crystal, and the semilocal search for the defect's structures."]}}